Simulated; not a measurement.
{"formula": "KBaAs", "space_group": "P6_3/mmc", "property": "electric field gradients and quadrupole couplings", "method": {"name": "r²SCAN+rVV10", "program": "dft", "known_error": "In our tests on 74 crystals, 83 quadrupole couplings of various elements lay typically 10% from the measured ones, and within 25% four times in five, though small ones can be far off."}, "notes": ["The gradients are for atoms at rest. Vzz is the tensor's principal value of largest size. A coupling is the size of eQVzz/h, for the isotope's tabulated quadrupole moment Q (Stone, IAEA, INDC(NDS)-0833, 2021)."], "caution": "The crystal's structure or ground state is in some doubt; see the notes after the results.", "values": {"sites": {"K": {"Vzz_1e21_V_per_m2": 1.83, "asymmetry": 0.0, "isotope": "39K", "quadrupole_coupling_size_MHz": 2.67, "highest_NQR_line_MHz": 1.34}, "Ba": {"Vzz_1e21_V_per_m2": -3.97, "asymmetry": 0.0, "isotope": "137Ba", "quadrupole_coupling_size_MHz": 22.6, "highest_NQR_line_MHz": 11.3}, "As": {"Vzz_1e21_V_per_m2": -0.53, "asymmetry": 0.0, "Vzz_axis": "along c (towards a neighbouring Ba)", "isotope": "75As", "quadrupole_coupling_size_MHz": 4.01, "highest_NQR_line_MHz": 2.01}}}, "structure": {"cell": {"a": 5.669, "c": 7.062}, "sites": [["K", "2a", 0, 0, 0], ["Ba", "2c", "1/3", "2/3", 0.25], ["As", "2d", "1/3", "2/3", 0.75]], "relaxed_in": "r²SCAN+rVV10", "starting_structure": "a guess, made by putting other elements into another crystal's structure, and relaxing or resizing it with learned potentials"}, "ground_state": {"method": "r²SCAN+rVV10", "program": "dft", "energy_above_hull_meV_per_atom": 0, "magnetic_order": "none"}, "notes_on_the_results": {"notes": ["By Löwdin's projections, As's p orbital along the axis of Vzz holds 1.41 electrons, and the two across it 1.40 each on average. These counts move charge from anions to cations, so they compare only between sites with like neighbours, and to about 0.03 electron. In our tests an imbalance of under 0.2 electron followed the gradient poorly.", "The remaining notes are on the crystal's structure and ground state.", "At its size, the gap in r²SCAN+rVV10 is typically 20 to 40% too narrow, by our tests, and can be under half the real one."]}, "run_times": {"this_property": ["r²SCAN+rVV10 single point with electric field gradients (6 atoms, 294 k-points): 15 s on 4 vCPUs (Intel Xeon).", "r²SCAN+rVV10 single point (6 atoms, 294 k-points): 15 s on 4 vCPUs (Intel Xeon).", "Together these used 2.0 vCPU-minutes."]}}